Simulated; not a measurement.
{"formula": "Cs3(BH4)(B12H12)", "space_group": "P23", "property": "spin–orbit splittings at the band edges", "method": {"name": "r²SCAN with spin–orbit coupling", "program": "dft", "known_error": "In our tests on 11 semiconductors with no atom heavier than tellurium, r²SCAN's split-off energies were typically 5% under the measured ones (in Carrier and Wei, arXiv:cond-mat/0403409), while its gaps are usually too narrow, and its spin splittings have had only one test against measurement (Sakano et al., arXiv:1205.3005)."}, "notes": ["The bands, and so the gap, were made self-consistent with spin–orbit coupling, with no atom moved.", "The remaining notes are on the crystal's structure and ground state.", "The gap in r²SCAN is typically 20 to 30% too narrow, by our tests."], "structure": {"cell": {"a": 7.804}, "sites": [["Cs", "3c", 0, 0.5, 0.5], ["B", "1b", 0.5, 0.5, 0.5], ["B", "12j", 0, 0.1132, 0.184], ["H", "4e", 0.4089, 0.4089, 0.4089], ["H", "12j", 0, 0.1893, 0.3166]], "relaxed_in": "r²SCAN", "starting_structure": "a calculated one from the Materials Cloud three-dimensional crystals database, as copied in the data set Massive Atomic Diversity"}, "values": {"r²SCAN_gap_without_the_coupling_eV": 5.57, "r²SCAN_gap_with_the_coupling_eV": 5.57, "valence_top_at": "Γ", "conduction_bottom_at": "Γ", "valence_spin_splitting_meV": 0, "valence_spin_splitting_coefficient_α_eV_Å": "under 0.05", "conduction_spin_splitting_meV": 0, "conduction_spin_splitting_coefficient_α_eV_Å": "under 0.05"}, "ground_state": {"method": "r²SCAN", "program": "dft", "energy_above_hull_meV_per_atom": 33, "magnetic_order": "none"}, "notes_on_the_results": {"notes": ["Without the coupling, neither edge is a threefold level that lies clear of the other bands, so no split-off energy is given.", "Spins at the valence edge: the band's two branches lie within 1 meV of each other. Near Γ they have no splitting that is linear in k, or one with a coefficient under 0.05 eV Å.", "Spins at the conduction edge: the band's two branches lie within 1 meV of each other. Near Γ they have no splitting that is linear in k, or one with a coefficient under 0.05 eV Å."]}, "run_times": {"this_property": ["r²SCAN+SOC single point with band energies (32 atoms, 3×3×3 k-mesh, with a search for the band edges over many further k-points): 48 s on 16 vCPUs (AMD EPYC)."]}}